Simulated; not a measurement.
{"reaction": "[IrCl₄(H₂O)₂] + e⁻ ⇌ [IrCl₄(H₂O)₂]⁻", "what": "Reduction of Ir(IV) with 4 × chloride, at a net charge of 0, to Ir(III), with no proton", "ligand": {"name": "chloride", "as_a_neutral_molecule": "HCl", "SMILES_without_its_movable_protons,_and_with_its_donors_numbered": "[Cl-:1]"}, "about": "An equilibrium in water at 25 °C and infinite dilution, of the sort that decides what wet etches, cleans and polishes dissolve and keep in solution. A complex here has one central atom, and is given in its lowest form found, with whatever number of bound waters that has. Ions and ligands are crossed to fill series, so many of these species would really precipitate, polymerise or react further, or form too slowly to be seen, and none of that is considered.", "series": ["Reduction of M(IV) with 4 × chloride, at a net charge of 0, to M(III), with no proton", "Reduction of Ir(IV) with 4 × L, at a net charge of 0, to Ir(III), with no proton", "Reduction of Ir(IV) with n × chloride, at a net charge of +4 − n, to Ir(III), with no proton", "Reduction of Ir(IV) with 4 × chloride, at a net charge of q, to Ir(III), with no proton"], "method": {"solvent": "There are two models of the water, both inside a continuum. The fuller one gives each solute 12 explicit outer waters, beyond any that are bound to its centre. The other has no outer waters. The continuum has no hydrogen bonds, and hydrates small or highly charged ions too weakly, so without outer waters a reaction that neutralises charge is often too favourable by many powers of ten.", "structures": "The learned potential OrbMol-v2, with a cheap continuum and corrections from DFT, searched the number of bound waters, the donors, the protons' places, the shape and the conformation. The lowest forms were then relaxed in B3LYP-D4 by PySCF, in C-PCM water with SMD's radii, with def2-SVP on H to F, def2-TZVP on heavier atoms (less the main groups' f functions), and diffuse functions on N, chalcogens and halogens. They were ranked by their free energy in ωB97M-V, the main method, less 8 kJ/mol for each bound water, which is our estimate of its gain from outer waters. The lowest was given outer waters, as were any close second and any likely form with one or two more bound waters, which may last only among outer ones. The lowest of those was then taken, by that method and the potential's vibrations, or by DFT's own where those were in doubt. It's used in every method. The model with no outer waters uses the form from which that cluster was begun, which needn't be its own lowest. Except under its clusters, a species is described below as it is with no outer waters.", "outer_waters": "The learned potential searched about 250 arrangements of the outer waters on that form, and B3LYP-D4 relaxed the whole of the likeliest cluster in which the solute keeps its protons and ligands. Its vibrations are from one-sided differences of DFT's forces, less the potential's estimate of their anharmonic error. A solute X has the chemical potential of X(H₂O)₁₂, less that of (H₂O)₁₂ at a twelfth of the liquid's concentration. One minimum so stands for the liquid's many arrangements. Bound waters may come off as it relaxes, which leaves more than 12 outer ones, and those further ones are subtracted at water's own chemical potential. The solute's conformation isn't searched again among the waters, so it may keep an inner hydrogen bond that they would really open. A free ligand, or an ion with only water's ligands, usually has the mean of two or three independent searches. Any CCSD(T) value with outer waters is ωB97M-V's, plus what CCSD(T) changes in the reaction without them, in which each proton is for this counted as H₃O⁺ less H₂O. There is none if a species has another form among the waters.", "free_energies": "All methods share the terms for nuclear motion: a rigid rotor with B3LYP-D4's unscaled harmonic vibrations, from differences of its forces, with Grimme's free-rotor entropy for modes under about 100 cm⁻¹. Small imaginary wavenumbers, which waters' nearly free turns often give, count as real. The terms include the spin's multiplicity and the symmetry number, which for a complex and its clusters is that of its donors on the nearest ideal polyhedron, halved if it's chiral and its ligand isn't. A linear complex has the whole molecule's, if that is larger. Other forms, conformers and orbital degeneracy aren't counted. Solutes are at 1 mol/L, and water is the pure liquid.", "stand_ins": "So it searched again, with a closed-shell element standing in for the centre, for the forms and outer waters of [IrCl₄(H₂O)₂]⁻. DFT relaxed both results with the real element, and the second was taken if it was clearly lower or a new form.", "energies": "Final energies are single points by PySCF, in the def2-TZVPD basis with density fitting, in SMD's continuum of water at 25 °C, with SMD18's radii for Br and I and at least 2 Å for each metal. Elements past Kr have def2's scalar-relativistic core potentials, and there is no other relativity, no spin–orbit coupling and no counterpoise correction. The second continuum is C-PCM, with 1.2 times the van der Waals radii (1.32 Å for H, and at least 2.4 Å for metals) and no surface tensions. The values in a vacuum are on the same structures. There most ions with two or more negative charges don't bind their last electrons, which only the basis holds in. Open shells are unrestricted. Several fillings of the centre's open shell were tried where its levels lie close.", "water": "With outer waters, a water molecule's chemical potential is the step from (H₂O)₁₂ to (H₂O)₁₃, by the means of about 16 searches of each. Without them, it's that of one molecule in the continuum, at 55.34 mol/L.", "protons": "With outer waters, the proton's chemical potential is calculated, as the step from (H₂O)₁₂ to H⁺(H₂O)₁₂. Without them it isn't calculated: its hydration free energy is −1112.5 kJ/mol, which Tissandier and colleagues derived from measurements (as given by Kelly, Cramer and Truhlar, J. Phys. Chem. B 111, 408).", "electrons": "The electron is at the standard hydrogen electrode, with H₂ gas at 1 bar calculated in the same method.", "properties": "Charges, spins and Wiberg's bond orders are of ωB97M-V's orbitals in SMD, in intrinsic atomic orbitals that are built on the free atoms' Hartree–Fock orbitals. The frontier levels are that calculation's too, where the lowest empty one is often a diffuse state, and the dipole is about the centre of mass.", "tests": "Of 464 species that were searched again with twice the starts, 13 came out over 14 kJ/mol lower with outer waters, which is 2.5 powers of ten in a constant, and 13 as much higher. The largest fall was 25 kJ/mol. Of 925 searches of outer waters on ions that had several, 1 ended over 25 kJ/mol above their middle one, or the lower of two. Such a stray is left out, but wouldn't be noticed in a complex with a ligand, which nearly always has only one. In 189 reactions with no outer waters, ωB97M-V/def2-QZVPPD was 2.9 kJ/mol from the main method on average (4.2% of their free energies' mean size). In 189 reactions with no outer waters, ωB97M-V by Psi4 was 0.9 kJ/mol from the main method on average (1.3% of their free energies' mean size).", "runs": "The runs below include those on rival forms, whose warnings needn't apply to the forms that are used."}, "results": [{"model": "with 12 outer waters", "equation": "[IrCl₄(H₂O)₂] + e⁻ ⇌ [IrCl₄(H₂O)₂]⁻", "known_error": "Against 76 potentials that were measured, or follow from measured constants, ωB97M-V's values with 12 outer waters were 0.20 V off on average (34% of their mean size), with a mean error of +0.12. The other methods' average misses were: PBE0-D3(BJ) 0.19, r²SCAN-D4 0.31, CCSD(T) 0.08 (on 12). Between like-charged cases that differ only in the ion or the ligand, the 104 changes were off by 35% of their measured mean size, and 96% of the 83 of 0.2 V or more had the right sign. Within one oxidation state, the 46 changes were off by 14% of their measured mean size, and 100% of the 35 of 0.2 V or more had the right sign. The check of ωB97M-V, whose marks were 0.3 V, 50% and 85%, was passed. For the 5 with this case's charges, the mean error was +0.05, with a standard deviation of 0.33. For the 6 with this ligand, the mean error was +0.02, with a standard deviation of 0.19. Too few have this ion to give an error for those.", "scatter": "Independent searches of one solute's outer waters scatter by about 6 kJ/mol, which here is a standard deviation of about 0.08 in the value.", "standard potential against the hydrogen electrode, in V": {"ωB97M-V": 1.51, "PBE0-D3(BJ)": 1.24, "r²SCAN-D4": 0.89}, "agreement": "The 3 methods agree in sign, and span 0.62, or 41% of ωB97M-V's value. They share the structures and the model of the water, whose errors aren't in that spread."}, {"model": "with no outer waters", "equation": "[IrCl₄(H₂O)₂] + e⁻ ⇌ [IrCl₄(H₂O)₂]⁻", "known_error": "Against 76 potentials that were measured, or follow from measured constants, ωB97M-V's values with no outer waters were 0.47 V off on average (83% of their mean size), with a mean error of +0.43. The other methods' average misses were: PBE0-D3(BJ) 0.36, r²SCAN-D4 0.27, LC-ωPBE-D3(BJ) 0.44, CCSD(T) 0.29 (on 12). Between like-charged cases that differ only in the ion or the ligand, the 104 changes were off by 29% of their measured mean size, and 99% of the 83 of 0.2 V or more had the right sign. Within one oxidation state, the 46 changes were off by 18% of their measured mean size, and 100% of the 35 of 0.2 V or more had the right sign. The check of ωB97M-V, whose marks were 0.3 V, 50% and 85%, was missed. For the 5 with this case's charges, the mean error was +0.32, with a standard deviation of 0.23. For the 6 with this ligand, the mean error was +0.51, with a standard deviation of 0.38. Too few have this ion to give an error for those.", "standard potential against the hydrogen electrode, in V": {"ωB97M-V": 1.72, "PBE0-D3(BJ)": 1.24, "r²SCAN-D4": 0.98, "LC-ωPBE-D3(BJ)": 1.48}, "agreement": "The 4 methods agree in sign, and span 0.74, or 43% of ωB97M-V's value. They share the structures and the model of the water, whose errors aren't in that spread.", "in_another_continuum": {"ωB97M-V in C-PCM": 2.01}}], "free_energy's_parts_kJ_per_mol, with H₂ as the reductant": {"ωB97M-V energy in a vacuum": 1118.0, "ωB97M-V SMD solvation": -156.4, "the protons' cited hydration": -1112.5, "B3LYP-D4 nuclear motion, with spin and symmetry": -15.4, "total with no outer waters": -166.3, "ωB97M-V change to the model with outer waters": 20.4, "total with 12 outer waters": -146.0}, "species": [{"species": "[IrCl₄(H₂O)₂]", "spin": "doublet", "spins_tried": ["doublet"], "ωB97M-V_⟨S²⟩": 0.754, "coordination_number": 6, "shape": "octahedral", "opposite_each_other": ["Cl and Cl", "Cl and H₂O", "Cl and H₂O"], "bonds_to_the_centre": [{"donor": "Cl", "B3LYP-D4_lengths_Å": [2.299, 2.306, 2.321, 2.321], "ωB97M-V_bond_orders": [0.7, 0.68, 0.63, 0.63]}, {"donor": "H₂O", "B3LYP-D4_lengths_Å": [2.129, 2.132], "ωB97M-V_bond_orders": [0.29, 0.29]}], "ωB97M-V_charges_e": {"Ir": 1.29, "Cl, on average": -0.43, "H₂O, on average": 0.22}, "ωB97M-V_spin_on_the_centre": 0.74, "most_positive_proton": {"on": "O", "ωB97M-V_charge_e": 0.452, "B3LYP-D4_bond_length_Å": 0.975}, "ωB97M-V_levels_eV": {"highest filled": -9.845, "lowest empty": -3.166}, "ωB97M-V_dipole_D": 10.54, "ωB97M-V_SMD_solvation_energy_kJ_per_mol": -111.6, "B3LYP-D4_zero_point_energy_kJ_per_mol": 147.3, "symmetry_number": 2, "searched": {"relaxations by the learned potential": 528, "constitutions ranked by DFT": 13, "forms that DFT began to relax": 14}, "B3LYP-D4_harmonic_wavenumbers_cm⁻¹": "51 110 122 136 145 151 162 177 192 203 213 298 316 322 350 394 405 624 645 768 796 1590 1592 3676 3680 3750 3756", "B3LYP-D4_atoms_Å": "Ir 0.000 0.000 0.000; Cl -1.561 0.878 1.476; Cl 1.793 0.786 1.218; Cl 1.340 -1.224 -1.447; Cl -0.050 1.843 -1.374; O 0.045 -1.737 1.231; O -1.680 -0.754 -1.076; H -0.818 -1.996 1.603; H 0.651 -1.643 1.990; H -1.960 -0.156 -1.795; H -1.515 -1.618 -1.499", "its_clusters_with_outer_waters": [{"hydrogen_bonds_given_to_the_outer_waters": 4, "hydrogen_bonds_taken_from_them": 3, "ωB97M-V_charge_on_them_e": 0.37, "B3LYP-D4_bonds_to_the_centre_Å": {"Cl": [2.298, 2.32, 2.364, 2.377], "H₂O": [2.047, 2.069]}, "ωB97M-V_chemical_potential_less_that_with_no_outer_waters_kJ_per_mol": -39.2}], "the_first_cluster's_B3LYP-D4_atoms_Å": "Ir 0.000 0.000 0.000; Cl -1.128 1.747 1.124; Cl 1.790 1.418 -0.407; Cl 1.192 -1.791 -1.011; Cl -0.997 0.513 -2.006; O 0.787 -0.597 1.792; O -1.570 -1.283 0.413; H 0.200 -0.451 2.616; H 1.759 -0.331 2.015; H -1.328 -2.262 0.501; H -2.134 -1.049 1.223; O 3.709 -3.710 2.780; H 3.866 -2.939 3.377; H 4.214 -3.510 1.977; O -0.676 -0.415 3.915; H -0.282 0.281 4.495; H -0.480 -1.276 4.359; O 0.815 1.367 5.322; H 0.494 2.057 5.921; H 1.185 1.835 4.527; O -1.058 -3.834 0.740; H -0.795 -4.241 -0.100; H -0.244 -3.844 1.300; O 1.754 2.415 2.998; H 0.987 2.342 2.403; H 2.356 1.697 2.706; O -2.987 -0.754 2.543; H -2.241 -0.558 3.162; H -3.390 -1.569 2.880; O 1.030 -3.353 2.422; H 1.000 -2.422 2.120; H 1.997 -3.564 2.479; O 3.974 -1.491 4.404; H 3.263 -1.345 5.092; H 4.817 -1.302 4.842; O 1.958 -1.079 6.119; H 1.296 -1.728 5.793; H 1.583 -0.201 5.889; O 0.133 -2.818 4.921; H 0.453 -3.150 4.040; H -0.466 -3.493 5.273; O 4.213 -1.067 0.062; H 4.641 -1.915 0.254; H 3.353 -1.309 -0.336; O 3.187 0.073 2.331; H 3.516 -0.459 3.101; H 3.666 -0.274 1.538"}, {"species": "[IrCl₄(H₂O)₂]⁻", "spin": "singlet", "spins_tried": ["singlet"], "coordination_number": 6, "shape": "octahedral", "opposite_each_other": ["Cl and Cl", "Cl and H₂O", "Cl and H₂O"], "bonds_to_the_centre": [{"donor": "Cl", "B3LYP-D4_lengths_Å": [2.352, 2.352, 2.393, 2.394], "ωB97M-V_bond_orders": [0.57, 0.57, 0.47, 0.46]}, {"donor": "H₂O", "B3LYP-D4_lengths_Å": [2.136, 2.137], "ωB97M-V_bond_orders": [0.29, 0.29]}], "ωB97M-V_charges_e": {"Ir": 1.0, "Cl, on average": -0.59, "H₂O, on average": 0.18}, "most_positive_proton": {"on": "O", "ωB97M-V_charge_e": 0.436, "B3LYP-D4_bond_length_Å": 0.974}, "ωB97M-V_levels_eV": {"highest filled": -8.541, "lowest empty": 0.638}, "ωB97M-V_dipole_D": 10.13, "ωB97M-V_SMD_solvation_energy_kJ_per_mol": -268.0, "B3LYP-D4_zero_point_energy_kJ_per_mol": 146.6, "symmetry_number": 2, "searched": {"relaxations by the learned potential": 528, "constitutions ranked by DFT": 14, "forms that DFT began to relax": 19}, "B3LYP-D4_harmonic_wavenumbers_cm⁻¹": "94 120 128 128 137 151 163 173 184 189 216 286 295 316 318 392 403 647 658 731 738 1587 1590 3680 3682 3750 3756", "B3LYP-D4_atoms_Å": "Ir 0.000 0.000 0.000; Cl -1.596 0.464 1.664; Cl -0.369 2.110 -1.069; Cl 0.648 -2.058 1.036; Cl -1.520 -1.101 -1.417; O 1.457 1.005 1.199; O 1.544 -0.382 -1.425; H 1.468 1.946 0.944; H 1.194 1.001 2.137; H 1.189 -0.431 -2.331; H 1.921 -1.264 -1.249", "its_clusters_with_outer_waters": [{"hydrogen_bonds_given_to_the_outer_waters": 4, "hydrogen_bonds_taken_from_them": 8, "ωB97M-V_charge_on_them_e": -0.02, "B3LYP-D4_bonds_to_the_centre_Å": {"Cl": [2.37, 2.384, 2.401, 2.404], "H₂O": [2.104, 2.111]}, "ωB97M-V_chemical_potential_less_that_with_no_outer_waters_kJ_per_mol": -25.9}], "the_first_cluster's_B3LYP-D4_atoms_Å": "Ir 0.000 0.000 0.000; Cl -2.161 -0.176 0.992; Cl -0.679 1.858 -1.364; Cl 0.756 -1.814 1.379; Cl -0.613 -1.534 -1.699; O 0.678 1.307 1.513; O 1.920 0.222 -0.832; H 0.726 2.258 1.231; H 0.102 1.291 2.323; H 1.939 0.356 -1.828; H 2.539 -0.553 -0.642; O -1.770 3.804 3.182; H -0.986 4.347 3.010; H -2.135 3.588 2.287; O -0.368 0.137 -4.368; H -0.878 0.955 -4.259; H -0.563 -0.376 -3.552; O -0.989 1.231 3.641; H -1.648 0.730 3.125; H -1.282 2.178 3.590; O 3.472 -1.815 -0.257; H 4.229 -1.484 0.296; H 2.834 -2.184 0.383; O 0.865 3.834 0.576; H 0.267 3.670 -0.178; H 0.453 4.541 1.098; O 3.314 2.556 -0.119; H 2.833 1.735 -0.365; H 2.601 3.163 0.158; O -2.844 2.938 0.810; H -2.228 3.027 0.059; H -2.820 1.971 0.969; O 4.770 1.620 2.030; H 4.223 1.993 1.298; H 4.167 1.550 2.808; O 2.165 0.620 -3.432; H 1.279 0.522 -3.862; H 2.414 1.547 -3.568; O 5.503 -0.867 1.276; H 5.259 0.060 1.552; H 6.337 -0.777 0.791; O 1.170 -0.442 4.283; H 0.393 0.153 4.241; H 1.150 -0.893 3.414; O 3.198 1.410 4.289; H 2.746 2.248 4.469; H 2.475 0.732 4.268"}], "run_times": ["a search by a learned potential (OrbMol-v2, with a cheap continuum), with single points by B3LYP-D4 in C-PCM water in PySCF, 3 runs (3 to 14 atoms): 18 to 144 s each on 8 vCPUs (AMD EPYC).", "relaxation of the likeliest forms by B3LYP-D4 in C-PCM water, in PySCF, 5 runs (11 to 14 atoms): 96 to 1,367 s each on 8 vCPUs (AMD EPYC, Intel Xeon).", "a search by a learned potential (OrbMol-v2, with a cheap continuum), with single points and forces by B3LYP-D4 in C-PCM water in PySCF, 3 runs (14 atoms): 192 to 230 s each on 8 vCPUs (AMD EPYC, Intel Xeon).", "relaxation of the likeliest forms by B3LYP-D4 in C-PCM water, in PySCF (3 atoms): 17 s on 4 vCPUs (AMD EPYC).", "vibrations by B3LYP-D4 in C-PCM water, in PySCF, 2 runs (2 to 3 atoms): 5 to 7 s each on 4 vCPUs (AMD EPYC).", "def2-TZVPD single points in PySCF, in four functionals in SMD water, and in ωB97M-V also in C-PCM and a vacuum, 10 runs (2 to 11 atoms): 5 to 424 s each on 4 vCPUs (AMD EPYC).", "vibrations by B3LYP-D4 in C-PCM water, in PySCF, 2 runs (11 atoms): 142 to 239 s each on 16 vCPUs (AMD EPYC).", "a search of outer waters by a learned potential (OrbMol-v2, with a cheap continuum), 2 runs (47 atoms): 489 to 945 s each on 32 vCPUs (AMD EPYC, Intel Xeon).", "relaxation with outer waters by B3LYP-D4 in C-PCM water, in PySCF, 3 runs (47 atoms): 813 to 3,356 s each on 16 vCPUs (AMD EPYC, Intel Xeon).", "vibrations with outer waters by B3LYP-D4 in C-PCM water, in PySCF, 5 runs (47 atoms): 1,293 to 2,590 s each on 32 vCPUs (AMD EPYC, Intel Xeon).", "def2-TZVPD single points in PySCF, in three functionals in SMD water, 2 runs (47 atoms): 1,395 to 1,452 s each on 16 vCPUs (AMD EPYC).", "a search by a learned potential (OrbMol-v2, with a cheap continuum and a closed-shell stand-in for the centre), with single points and forces by B3LYP-D4 in C-PCM water in PySCF (11 atoms): 262 s on 8 vCPUs (AMD EPYC).", "a search of outer waters by a learned potential (OrbMol-v2, with a cheap continuum), with a closed-shell stand-in for the centre (47 atoms): 1,185 s on 32 vCPUs (AMD EPYC).", "relaxation by B3LYP-D4 in C-PCM water, in PySCF (2 atoms): 17 s on 4 vCPUs (AMD EPYC)."]}